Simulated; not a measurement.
{"formula": "Fe2O(BO3)", "space_group": "Pmc2_1", "property": "spontaneous polarisation and its reversal", "method": {"name": "r²SCAN+U (U = 2.5 eV on Fe), with a search for a non-polar structure from which the Berry phase could be followed, at 0 K", "program": "The DFT code, with our own scripts for that search", "known_error": "The search can miss a real ferroelectric, as in our tests it did NaNO₂, which reverses by turning its groups."}, "notes": ["The remaining notes are on the crystal's structure and ground state.", "In our tests on oxides, the gap in r²SCAN with a U missed measured ones by 0.5 eV on average, and was about as often too wide as too narrow.", "r²SCAN+U can choose the wrong magnetic order, or give one to a crystal that really has none."], "caution": "The crystal's structure or ground state is in some doubt; see the notes after the results.", "structure": {"cell": {"a": 6.269, "b": 9.442, "c": 9.327}, "sites": [["Fe", "2a", 0, 0.0504, 0.0015], ["Fe", "2a", 0, 0.3209, 0.4916], ["Fe", "2b", 0.5, 0.0539, 1], ["Fe", "2b", 0.5, 0.3153, 0.4863], ["Fe", "4c", 0.2495, 0.1831, 0.7241], ["Fe", "4c", 0.257, 0.4443, 0.2073], ["B", "2a", 0, 0.3731, 0.941], ["B", "2b", 0.5, 0.3686, 0.9396], ["B", "4c", 0.2402, 0.1274, 0.2693], ["O", "2a", 0, 0.1356, 0.5779], ["O", "2a", 0, 0.2429, 0.8731], ["O", "2a", 0, 0.3833, 0.0867], ["O", "2a", 0, 0.4978, 0.8596], ["O", "2b", 0.5, 0.1375, 0.5861], ["O", "2b", 0.5, 0.2398, 0.8732], ["O", "2b", 0.5, 0.3756, 0.0854], ["O", "2b", 0.5, 0.5045, 0.3612], ["O", "4c", 0.2342, 0.1204, 0.124], ["O", "4c", 0.2346, 0.0054, 0.3502], ["O", "4c", 0.252, 0.2599, 0.3369], ["O", "4c", 0.2532, 0.3752, 0.6058]], "relaxed_in": "r²SCAN+U (U = 2.5 eV on Fe)", "starting_structure": "a calculated one from the Materials Project"}, "values": {"spontaneous_polarisation_μC_per_cm2": null, "switching_barrier_upper_bound_meV_per_atom": null, "polar_well_depth_upper_bound_meV_per_atom": null, "ideal_switching_field_upper_bound_MV_per_cm": null}, "ground_state": {"method": "r²SCAN+U", "program": "dft", "energy_above_hull_meV_per_atom": 15, "magnetic_order": "antiferromagnetic", "kind_of_order_is_decided_in_this_method": false}, "notes_on_the_results": {"notes": ["No polarisation is given. It would be the change from a non-polar structure that lies halfway between the crystal and a copy with its whole polarisation reversed. No such structure was found in the crystal's own cell that the atoms could reach by moving directly, without colliding. A non-polar structure that leads to no such copy may still lie nearby. Each atom is taken straight to a nearby place of its kind in the reversed copy, so routes on which a group turns far, and most on which layers slide, aren't tried. Nor are those in which spins turn over, or electrons hop between atoms.", "The remaining notes are on the crystal's structure and ground state.", "Started from a learned potential's guess instead, DFT relaxes the crystal into another form, with space group Pc and 9.92 Å³ per atom, which is 12 meV per atom lower.", "The crystal lies 15 meV per atom above another structure of this formula, one from the Materials Project in space group P2_1/c, which starts out like this one and relaxes to a lower minimum."]}}